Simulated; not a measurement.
{"formula": "LaCl3", "space_group": "P6_3/m", "property": "electronic permittivity and Born charges", "method": {"name": "HSE06 perturbation theory, with the ions held, on the structure from r²SCAN+rVV10", "program": "dft", "known_error": "In our tests of HSE06 on 19 crystals without moments, the electronic permittivity was typically 2% from the measured one, and at worst 35% too low."}, "notes": ["The indices and the reflectance, at normal incidence, hold well below the gap and above the vibrations, and the polarisability is by Clausius and Mossotti's relation. A single permittivity is a mean over directions, and the single index and the reflectance follow from the mean electronic permittivity. The principal indices are listed lowest first, and the birefringence is their spread.", "Tensors have x along a and y in the plane of a and b, and a Born tensor is that of the atom at its site's listed position, with a row for each direction of the field.", "The structure's stability wasn't tested in HSE06.", "The remaining notes are on the crystal's structure and ground state.", "The gap of a halide in r²SCAN+rVV10 is typically 25 to 35% too narrow, by our tests."], "caution": "The crystal's structure or ground state is in some doubt; see the notes after the results.", "values": {"electronic_permittivity": 3.47, "refractive_index": 1.86, "principal_refractive_indices": [1.839, 1.839, 1.909], "birefringence": 0.07, "reflectance_below_the_gap": 0.091, "electronic_polarisability_Å3_per_formula_unit": 11.4, "electronic_permittivity_tensor": [[3.38, 0, 0], [0, 3.38, 0], [0, 0, 3.64]], "born_charges_e": [{"site": "La", "mean": 3.96, "tensor": [[3.72, -0.02, 0], [0.02, 3.72, 0], [0, 0, 4.44]]}, {"site": "Cl", "mean": -1.32, "tensor": [[-0.69, 0.01, 0], [0, -1.79, 0], [0, 0, -1.48]]}]}, "measured": ["Measured: electronic permittivity 3.71 (hexagonal, single crystal, along c, IR reststrahlen reflection fit).", "Measured: electronic permittivity 3.71 (hexagonal, single crystal, in the basal plane, IR reststrahlen reflection fit).", "Measured: refractive index 1.9 (hexagonal).", "Measured: refractive index 1.9 (at 335 nm, at emission peak wavelength)."], "structure": {"cell": {"a": 7.461, "c": 4.37}, "sites": [["La", "2c", "1/3", "2/3", 0.25], ["Cl", "6h", 0.3861, 0.0859, 0.25]], "relaxed_in": "r²SCAN+rVV10", "starting_structure": "a calculated one from the Materials Project"}, "ground_state": {"method": "r²SCAN+rVV10", "program": "dft", "energy_above_hull_meV_per_atom": 0, "magnetic_order": "none"}, "notes_on_the_results": {"notes": ["The remaining notes are on the crystal's structure and ground state.", "Learned potentials relaxed some other structures of this formula and put them higher, and DFT didn't calculate them, so one may still be lower."]}, "run_times": {"this_property": ["HSE06 single point (8 atoms, 16 k-points): 9 s on 16 vCPUs (AMD EPYC).", "HSE06 DFPT permittivity and Born charges with their ground state (8 atoms, 16 k-points, further k-points of its own for the field's response): 30 s on 16 vCPUs (AMD EPYC).", "Together these used 10 vCPU-minutes."]}}